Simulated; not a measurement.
{"formula": "La2In2Sn", "space_group": "C2/m", "property": "Mössbauer parameters", "of": {"nucleus": "119Sn"}, "method": {"name": "r²SCAN", "program": "dft", "known_error": "In our tests its isomer shifts missed 27 measured ones by 0.12 mm/s on average, and its splittings were typically a quarter off, and too large for tin(II)."}, "notes": ["The parameters are for atoms at rest. Velocities are for the γ ray of 23.87 keV. The splitting has the sign of eQVzz, for the excited level's tabulated quadrupole moment Q of −132 mb (Stone, IAEA, INDC(NDS)-0833, 2021).", "The isomer shift is against CaSnO₃ or SnO₂, from the density at the nucleus by a straight line that is fitted to the measured shifts of 27 sites. How well it ranks similar crystals hasn't been tested.", "Spin–orbit coupling is left out, which can move the gradients at and beside In and Sn. In our tests it moved some heavy elements' by next to nothing, and Bi's in Bi₂Se₃ by over half."], "values": {"sites": {"Sn": {"isomer_shift_mm_per_s": 1.93, "quadrupole_splitting_mm_per_s": 0.21, "Vzz_1e21_V_per_m2": -2.53, "asymmetry": 0.28, "Vzz_axis": "at 87° to its shortest bond (to In)"}}}, "structure": {"cell": {"a": 12.212, "b": 4.824, "c": 12.18, "beta": 120.63}, "sites": [["La", "4i", 0.0591, 0, 0.3454], ["La", "4i", 0.1846, 0, 0.0828], ["In", "4i", 0.3664, 0, 0.4443], ["In", "4i", 0.4887, 0, 0.1181], ["Sn", "4i", 0.2358, 0, 0.7062]], "relaxed_in": "r²SCAN", "starting_structure": "a calculated one from the Alexandria database"}, "ground_state": {"method": "r²SCAN", "program": "dft", "energy_above_hull_meV_per_atom": 77, "magnetic_order": "none"}, "notes_on_the_results": {"notes": ["By Löwdin's projections, Sn's valence shell holds 1.29 s and 2.82 p electrons, of which the p orbital along the axis of Vzz holds 1.00 electrons, and the two across it 0.91 each on average. These counts move charge from anions to cations, so they compare only between sites with like neighbours, and to about 0.03 electron. In our tests an imbalance of under 0.2 electron followed the gradient poorly. In a few test crystals an s electron was worth about +3.6 mm/s of shift, and a p electron −0.4."]}, "run_times": {"this_property": ["r²SCAN single point with electric field gradients, 2 runs (10 atoms): 47 s (675 k-points) and 80 s (1,280 k-points) on 16 vCPUs (Intel Xeon).", "r²SCAN single point (10 atoms, 300 k-points): 43 s on 16 vCPUs (Intel Xeon).", "Together these used 45 vCPU-minutes."]}}